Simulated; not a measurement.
{"formula": "La2NiRhGe4", "space_group": "Amm2", "property": "electric field gradients and quadrupole couplings", "method": {"name": "r²SCAN", "program": "our DFT code", "known_error": "In our tests on 74 crystals, 83 quadrupole couplings of various elements lay typically 10% from the measured ones, and within 25% four times in five, though small ones can be far off."}, "notes": ["The gradients are for atoms at rest. Vzz is the tensor's principal value of largest size. A coupling is the size of eQVzz/h, for the isotope's tabulated quadrupole moment Q (Stone, IAEA, INDC(NDS)-0833, 2021). A site's number counts its element's sites in the structure's order.", "The gradient at Ni is less sure than the known error says. In our repeats of gradients over 0.3 × 10²¹ V/m² that passed our other checks, our DFT code's and VASP's sizes differed by over a quarter at 17 of 48 sites of Ni and 12 of 44 of Ir, against 4% of all others."], "caution": "Some of these results are doubtful; see the notes after them.", "structure": {"cell": {"a": 4.289, "b": 4.363, "c": 17.106}, "sites": [["La", "2a", 0, 0, 0], ["La", "2b", 0.5, 0, 0.2173], ["Ni", "2a", 0, 0, 0.7896], ["Rh", "2b", 0.5, 0, 0.4258], ["Ge", "2a", 0, 0, 0.3542], ["Ge", "2a", 0, 0, 0.6525], ["Ge", "2b", 0.5, 0, 0.5678], ["Ge", "2b", 0.5, 0, 0.854]], "relaxed_in": "r²SCAN", "starting_structure": "a calculated one from the Open Quantum Materials Database"}, "values": {"sites": {"La1": {"Vzz_1e21_V_per_m2": 4.76, "asymmetry": 0.52, "Vzz_axis": "along c (towards a neighbouring Ni)", "isotope": "139La", "quadrupole_coupling_size_MHz": 23.7, "highest_NQR_line_MHz": 4.94}, "La2": {"Vzz_1e21_V_per_m2": -2.36, "asymmetry": 0.44, "Vzz_axis": "along a", "isotope": "139La", "quadrupole_coupling_size_MHz": 11.8, "highest_NQR_line_MHz": 2.47}, "Ni": {"Vzz_1e21_V_per_m2": -2.06, "asymmetry": 0.93, "isotope": "61Ni", "quadrupole_coupling_size_MHz": 8.07, "highest_NQR_line_MHz": 4.58}, "Rh": {"Vzz_1e21_V_per_m2": -2.56, "asymmetry": 0.32}, "Ge1": {"Vzz_1e21_V_per_m2": -8.25, "asymmetry": 0.7, "isotope": "73Ge", "quadrupole_coupling_size_MHz": 39.1, "highest_NQR_line_MHz": 6.25}, "Ge2": {"Vzz_1e21_V_per_m2": 9.58, "asymmetry": 0.27, "isotope": "73Ge", "quadrupole_coupling_size_MHz": 45.4, "highest_NQR_line_MHz": 7.52}, "Ge3": {"Vzz_1e21_V_per_m2": 8.79, "asymmetry": 0.19, "isotope": "73Ge", "quadrupole_coupling_size_MHz": 41.7, "highest_NQR_line_MHz": 6.92}, "Ge4": {"Vzz_1e21_V_per_m2": -8.05, "asymmetry": 0.08, "isotope": "73Ge", "quadrupole_coupling_size_MHz": 38.2, "highest_NQR_line_MHz": 6.36}}}, "ground_state": {"method": "r²SCAN", "program": "our DFT code", "energy_above_hull_meV_per_atom": 1, "magnetic_order": "none"}, "notes_on_the_results": {"notes": ["At Ni, Rh, Ge1, Ge2, Ge3 and Ge4, a coarser mesh of k-points may change the gradient by up to a quarter, or by 0.04 × 10²¹ V/m² where it is small.", "Where the asymmetry is near 1, Vzz's sign and axis say little."]}, "run_times": {"this_property": ["Our DFT code, r²SCAN single point with electric field gradients, 2 runs (8 atoms): 28 s (1,200 k-points) and 48 s (2,560 k-points) on 16 vCPUs (AMD EPYC)."]}}